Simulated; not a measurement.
{"formula": "Ba2Pd3AuBi4", "space_group": "P-4m2", "property": "electric field gradients and quadrupole couplings", "method": {"name": "r²SCAN+rVV10", "program": "our DFT code", "known_error": "In our tests on 74 crystals, 83 quadrupole couplings of various elements lay typically 10% from the measured ones, and within 25% four times in five, though small ones can be far off."}, "notes": ["The gradients are for atoms at rest. Vzz is the tensor's principal value of largest size. A coupling is the size of eQVzz/h, for the isotope's tabulated quadrupole moment Q (Stone, IAEA, INDC(NDS)-0833, 2021, and for Bi arXiv:2503.19488). A site's number counts its element's sites in the structure's order. The gradients are calculated with harder PAW data than usual, which can change the gradients at elements other than Bi by about a tenth.", "Spin–orbit coupling is left out, which can move the gradients at and beside Au and Bi. In our tests it moved some heavy elements' by next to nothing, and Bi's in Bi₂Se₃ by over half."], "caution": "Some of these results are doubtful; see the notes after them.", "values": {"sites": {"Ba": {"Vzz_1e21_V_per_m2": -1.02, "asymmetry": 0.58, "isotope": "137Ba", "quadrupole_coupling_size_MHz": 5.84, "highest_NQR_line_MHz": 3.08}, "Pd1": {"Vzz_1e21_V_per_m2": -0.42, "asymmetry": 0.0, "isotope": "105Pd", "quadrupole_coupling_size_MHz": 6.7, "highest_NQR_line_MHz": 2.01}, "Pd2": {"Vzz_1e21_V_per_m2": -0.73, "asymmetry": 0.72, "isotope": "105Pd", "quadrupole_coupling_size_MHz": 11.6, "highest_NQR_line_MHz": 3.23}, "Au": {"Vzz_1e21_V_per_m2": null}, "Bi1": {"Vzz_1e21_V_per_m2": -40.2, "asymmetry": 0.0, "Vzz_axis": "along c", "isotope": "209Bi", "quadrupole_coupling_size_MHz": 411, "highest_NQR_line_MHz": 68.4}, "Bi2": {"Vzz_1e21_V_per_m2": -39.9, "asymmetry": 0.0, "Vzz_axis": "along c", "isotope": "209Bi", "quadrupole_coupling_size_MHz": 407, "highest_NQR_line_MHz": 67.8}, "Bi3": {"Vzz_1e21_V_per_m2": -16.6, "asymmetry": 0.5, "Vzz_axis": "at right angles to c", "isotope": "209Bi", "quadrupole_coupling_size_MHz": 170, "highest_NQR_line_MHz": 27.7}}}, "structure": {"cell": {"a": 4.919, "c": 10.97}, "sites": [["Ba", "2g", 0, 0.5, 0.2408], ["Pd", "1a", 0, 0, 0], ["Pd", "2g", 0, 0.5, 0.621], ["Au", "1b", 0.5, 0.5, 0], ["Bi", "1c", 0.5, 0.5, 0.5], ["Bi", "1d", 0, 0, 0.5], ["Bi", "2g", 0, 0.5, 0.8698]], "relaxed_in": "r²SCAN+rVV10", "starting_structure": "a calculated one from the Alexandria database"}, "ground_state": {"method": "r²SCAN+rVV10", "program": "our DFT code", "energy_above_hull_meV_per_atom": 18, "magnetic_order": "none"}, "notes_on_the_results": {"notes": ["In 10²¹ V/m², Vzz comes out as −0.09 (asymmetry 0.00) at Au. That isn't given as a value, since it changes much with the k-points.", "By Löwdin's projections, Bi1's p orbital along the axis of Vzz holds 1.24 electrons, and the two across it 1.03 each on average; Bi2's p orbital along the axis of Vzz holds 1.23 electrons, and the two across it 1.03 each on average; Bi3's p orbital along the axis of Vzz holds 1.20 electrons, and the two across it 1.16 each on average. These counts move charge from anions to cations, so they compare only between sites with like neighbours, and to about 0.03 electron. In our tests such counts followed large changes of a gradient, but not always those of about 10%.", "The gradient at Pd1 and Pd2 is what is left of large parts that cancel. In our repeats of gradients over 0.3 × 10²¹ V/m² that passed our other checks, our DFT code's and VASP's sizes differed by over a quarter at 3 of 36 sites of Pd and 12 of 55 of Pt.", "At Ba, Pd1 and Pd2, a coarser mesh of k-points may change the gradient by up to a quarter, or by 0.04 × 10²¹ V/m² where it is small."]}, "run_times": {"this_property": ["Our DFT code, r²SCAN+rVV10 single point with electric field gradients, 2 runs (10 atoms, 800 eV cutoff): 74 s (648 k-points) and 1.9 min (1,440 k-points) on 16 vCPUs.", "Our DFT code, r²SCAN+rVV10 single point (10 atoms, 384 k-points): 54 s on 4 vCPUs (AMD EPYC).", "Together these used 55 vCPU-minutes."]}}